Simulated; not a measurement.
{"series": "Ions by the loss of Cl from SiF₄₋ₙClₙ, in the gas", "what_changes": "the number of F ligands that Cl replaces, n", "about": "These values are gathered from the members' own records, and the series may have further members that aren't given here. A pair of members is compared in the methods that have both. The methods disagree on it if two put it in opposite orders, each by more than any stated margin, and it's otherwise too close to tell if one is within that margin. Signs are counted likewise. A percentage is null where the mean size is within the margin. Agreement between methods doesn't show that they're right.", "quantities": [{"quantity": "the threshold at 0 K of dissociative attachment, with the electron on what is lost, in eV", "methods_and_checks": ["A threshold is the least energy that an electron has to bring for the parts at rest, with no barrier or resonance calculated, and a negative one means that the step gives out energy. Single points in PySCF, in a triple-zeta basis with diffuse functions (quadruple zeta for CCSD(T)), on ωB97X-D3(BJ) structures, with a shared spin–orbit shift and, unless the value is vertical, zero-point energy. A member may never have been made. Each ion has the lowest form that any start reached. Other isomers weren't searched for, and may lie lower. Thresholds of attachment aren't checked against measurements."], "members": [{"member": "e⁻ + SiF3Cl → SiF3 + Cl⁻", "ωB97M-V": 1.52, "PBE0-D3(BJ)": 1.39, "r²SCAN-D4": 1.36, "B2GP-PLYP-D3(BJ)": 1.43, "CCSD(T)": 1.53}, {"member": "e⁻ + SiF2Cl2 → SiF2Cl + Cl⁻", "ωB97M-V": 1.41, "PBE0-D3(BJ)": 1.28, "r²SCAN-D4": 1.24, "B2GP-PLYP-D3(BJ)": 1.33, "CCSD(T)": 1.42}, {"member": "e⁻ + SiFCl3 → SiFCl2 + Cl⁻", "ωB97M-V": 1.29, "PBE0-D3(BJ)": 1.16, "r²SCAN-D4": 1.11, "B2GP-PLYP-D3(BJ)": 1.21, "CCSD(T)": 1.3}, {"member": "e⁻ + SiCl4 → SiCl3 + Cl⁻", "ωB97M-V": 1.15, "PBE0-D3(BJ)": 1.03, "r²SCAN-D4": 0.96, "B2GP-PLYP-D3(BJ)": 1.08, "CCSD(T)": 1.16}], "agreement": {"margin": 0.05, "all methods": {"on_each_member's_sign": {"agree": 4, "disagree": 0}, "on_each_pair's_order": {"agree": 6, "disagree": 0}}, "PBE0-D3(BJ) against ωB97M-V": {"on_each_member's_sign": {"agree": 4, "disagree": 0}, "on_each_pair's_order": {"agree": 6, "disagree": 0}, "mean_difference": -0.128, "mean_absolute_difference_as_percent_of_the_mean_size": 9.5, "mean_absolute_difference_in_changes_between_members_as_percent_of_their_mean_size": 2.4}, "r²SCAN-D4 against ωB97M-V": {"on_each_member's_sign": {"agree": 4, "disagree": 0}, "on_each_pair's_order": {"agree": 6, "disagree": 0}, "mean_difference": -0.175, "mean_absolute_difference_as_percent_of_the_mean_size": 13.0, "mean_absolute_difference_in_changes_between_members_as_percent_of_their_mean_size": 8.1}, "B2GP-PLYP-D3(BJ) against ωB97M-V": {"on_each_member's_sign": {"agree": 4, "disagree": 0}, "on_each_pair's_order": {"agree": 6, "disagree": 0}, "mean_difference": -0.08, "mean_absolute_difference_as_percent_of_the_mean_size": 6.0, "mean_absolute_difference_in_changes_between_members_as_percent_of_their_mean_size": 4.9}, "CCSD(T) against ωB97M-V": {"on_each_member's_sign": {"agree": 4, "disagree": 0}, "on_each_pair's_order": {"agree": 6, "disagree": 0}, "mean_difference": 0.01, "mean_absolute_difference_as_percent_of_the_mean_size": 0.7, "mean_absolute_difference_in_changes_between_members_as_percent_of_their_mean_size": 0.0}}}, {"quantity": "the threshold at 0 K of dissociative ionisation, in eV", "methods_and_checks": ["A threshold is the least energy that an electron has to bring for the parts at rest, with no barrier or resonance calculated, and a negative one means that the step gives out energy. Single points in PySCF, in a triple-zeta basis with diffuse functions (quadruple zeta for CCSD(T)), on ωB97X-D3(BJ) structures, with a shared spin–orbit shift and, unless the value is vertical, zero-point energy. A member may never have been made. Each ion has the lowest form that any start reached. Other isomers weren't searched for, and may lie lower. The check that follows covers only the members that are marked as within it. On 16 measured thresholds of dissociative ionisation (of halomethanes, three hydrides and three carbonyls), ωB97M-V is off by a mean of 0.25 eV (2.1%), which passes the limit of 3% that was set beforehand, as do its trends."], "members": [{"member": "e⁻ + SiF3Cl → SiF3⁺ + Cl + 2 e⁻", "ωB97M-V": 14.11, "PBE0-D3(BJ)": 14.15, "r²SCAN-D4": 14.17, "B2GP-PLYP-D3(BJ)": 14.05, "CCSD(T)": 14.13}, {"member": "e⁻ + SiF2Cl2 → SiF2Cl⁺ + Cl + 2 e⁻", "ωB97M-V": 13.44, "PBE0-D3(BJ)": 13.47, "r²SCAN-D4": 13.5, "B2GP-PLYP-D3(BJ)": 13.38, "CCSD(T)": 13.46}, {"member": "e⁻ + SiFCl3 → SiFCl2⁺ + Cl + 2 e⁻", "ωB97M-V": 12.91, "PBE0-D3(BJ)": 12.94, "r²SCAN-D4": 12.96, "B2GP-PLYP-D3(BJ)": 12.85, "CCSD(T)": 12.94}, {"member": "e⁻ + SiCl4 → SiCl3⁺ + Cl + 2 e⁻", "ωB97M-V": 12.49, "PBE0-D3(BJ)": 12.5, "r²SCAN-D4": 12.51, "B2GP-PLYP-D3(BJ)": 12.43, "CCSD(T)": 12.52}], "agreement": {"margin": 0.05, "all methods": {"on_each_member's_sign": {"agree": 4, "disagree": 0}, "on_each_pair's_order": {"agree": 6, "disagree": 0}}, "PBE0-D3(BJ) against ωB97M-V": {"on_each_member's_sign": {"agree": 4, "disagree": 0}, "on_each_pair's_order": {"agree": 6, "disagree": 0}, "mean_difference": 0.0275, "mean_absolute_difference_as_percent_of_the_mean_size": 0.2, "mean_absolute_difference_in_changes_between_members_as_percent_of_their_mean_size": 1.7}, "r²SCAN-D4 against ωB97M-V": {"on_each_member's_sign": {"agree": 4, "disagree": 0}, "on_each_pair's_order": {"agree": 6, "disagree": 0}, "mean_difference": 0.0475, "mean_absolute_difference_as_percent_of_the_mean_size": 0.4, "mean_absolute_difference_in_changes_between_members_as_percent_of_their_mean_size": 2.4}, "B2GP-PLYP-D3(BJ) against ωB97M-V": {"on_each_member's_sign": {"agree": 4, "disagree": 0}, "on_each_pair's_order": {"agree": 6, "disagree": 0}, "mean_difference": -0.06, "mean_absolute_difference_as_percent_of_the_mean_size": 0.5, "mean_absolute_difference_in_changes_between_members_as_percent_of_their_mean_size": 0.0}, "CCSD(T) against ωB97M-V": {"on_each_member's_sign": {"agree": 4, "disagree": 0}, "on_each_pair's_order": {"agree": 6, "disagree": 0}, "mean_difference": 0.025, "mean_absolute_difference_as_percent_of_the_mean_size": 0.2, "mean_absolute_difference_in_changes_between_members_as_percent_of_their_mean_size": 0.7}}}, {"quantity": "the threshold at 0 K of dissociative attachment, with the electron on what remains, in eV", "methods_and_checks": ["A threshold is the least energy that an electron has to bring for the parts at rest, with no barrier or resonance calculated, and a negative one means that the step gives out energy. Single points in PySCF, in a triple-zeta basis with diffuse functions (quadruple zeta for CCSD(T)), on ωB97X-D3(BJ) structures, with a shared spin–orbit shift and, unless the value is vertical, zero-point energy. A member may never have been made. Each ion has the lowest form that any start reached. Other isomers weren't searched for, and may lie lower. Thresholds of attachment aren't checked against measurements."], "members": [{"member": "e⁻ + SiF3Cl → SiF3⁻ + Cl", "ωB97M-V": 2.56, "PBE0-D3(BJ)": 2.62, "r²SCAN-D4": 2.77, "B2GP-PLYP-D3(BJ)": 2.63, "CCSD(T)": 2.67}, {"member": "e⁻ + SiF2Cl2 → SiF2Cl⁻ + Cl", "ωB97M-V": 2.22, "PBE0-D3(BJ)": 2.28, "r²SCAN-D4": 2.41, "B2GP-PLYP-D3(BJ)": 2.28, "CCSD(T)": 2.32}, {"member": "e⁻ + SiFCl3 → SiFCl2⁻ + Cl", "ωB97M-V": 1.95, "PBE0-D3(BJ)": 2.01, "r²SCAN-D4": 2.11, "B2GP-PLYP-D3(BJ)": 2.0, "CCSD(T)": 2.03}, {"member": "e⁻ + SiCl4 → SiCl3⁻ + Cl", "ωB97M-V": 1.71, "PBE0-D3(BJ)": 1.76, "r²SCAN-D4": 1.84, "B2GP-PLYP-D3(BJ)": 1.75, "CCSD(T)": 1.77}], "agreement": {"margin": 0.05, "all methods": {"on_each_member's_sign": {"agree": 4, "disagree": 0}, "on_each_pair's_order": {"agree": 6, "disagree": 0}}, "PBE0-D3(BJ) against ωB97M-V": {"on_each_member's_sign": {"agree": 4, "disagree": 0}, "on_each_pair's_order": {"agree": 6, "disagree": 0}, "mean_difference": 0.0575, "mean_absolute_difference_as_percent_of_the_mean_size": 2.7, "mean_absolute_difference_in_changes_between_members_as_percent_of_their_mean_size": 1.1}, "r²SCAN-D4 against ωB97M-V": {"on_each_member's_sign": {"agree": 4, "disagree": 0}, "on_each_pair's_order": {"agree": 6, "disagree": 0}, "mean_difference": 0.172, "mean_absolute_difference_as_percent_of_the_mean_size": 8.2, "mean_absolute_difference_in_changes_between_members_as_percent_of_their_mean_size": 9.6}, "B2GP-PLYP-D3(BJ) against ωB97M-V": {"on_each_member's_sign": {"agree": 4, "disagree": 0}, "on_each_pair's_order": {"agree": 6, "disagree": 0}, "mean_difference": 0.055, "mean_absolute_difference_as_percent_of_the_mean_size": 2.6, "mean_absolute_difference_in_changes_between_members_as_percent_of_their_mean_size": 3.5}, "CCSD(T) against ωB97M-V": {"on_each_member's_sign": {"agree": 4, "disagree": 0}, "on_each_pair's_order": {"agree": 6, "disagree": 0}, "mean_difference": 0.0875, "mean_absolute_difference_as_percent_of_the_mean_size": 4.1, "mean_absolute_difference_in_changes_between_members_as_percent_of_their_mean_size": 6.0}}}]}